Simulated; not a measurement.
{"formula": "HfZrCu6", "space_group": "R-3", "property": "plasma frequency and Fermi velocity", "method": {"name": "r²SCAN", "program": "The DFT code and BoltzTraP2 26.3.1", "known_error": "In our tests on 28 metals, its plasma frequencies missed the measured ones by 13% in the median and were mostly too high, most of all in the magnets Fe and FeSn, at 1.7 and 2.6 times the measured."}, "notes": ["BoltzTraP2 interpolated the bands from 1112 irreducible k-points. The sums over the Fermi surface are at 300 K, without spin–orbit coupling. The plasma frequency is Drude's, unscreened. All electrons are taken to have one mean free path λ, which isn't calculated. Correlations that make electrons heavier are left out."], "structure": {"cell": {"a": 7.422, "c": 7.124}, "sites": [["Hf", "3a", 0, 0, 0], ["Zr", "3b", 0, 0, 0.5], ["Cu", "18f", 0.0016, 0.296, 0.7511]], "relaxed_in": "r²SCAN", "starting_structure": "a calculated one from the Alexandria database"}, "values": {"plasma_frequency_eV": 3.75, "rms_fermi_velocity_1e5_m_per_s": 3.29, "resistivity_times_mean_free_path_1e-16_ohm_m2": 13.2, "lowest_plasma_frequency_eV": 3.51, "highest_plasma_frequency_eV": 4.18, "resistivity_times_mean_free_path_along_best_axis_1e-16_ohm_m2": 11.1, "resistivity_times_mean_free_path_along_worst_axis_1e-16_ohm_m2": 14.5}, "ground_state": {"method": "r²SCAN", "program": "dft", "energy_above_hull_meV_per_atom": 81, "magnetic_order": "none"}, "notes_on_the_results": {"notes": ["The plasma frequency is 3.51 eV in the ab plane and 4.18 along c, with a root mean square of 3.75. On their own k-mesh, these sums have 0.70 states per eV and atom at the Fermi level.", "The resistivity times λ is 14.5 × 10⁻¹⁶ Ω m² in the ab plane and 11.1 along c, with a harmonic mean of 13.2."]}, "run_times": {"this_property": ["r²SCAN single point with band energies (8 atoms, 432 k-points, bands at 138 k-points): 50 s on 4 vCPUs (Intel Xeon).", "r²SCAN single point with band energies, 5 runs (8 atoms, 432 k-points): from 7 s (bands at 556 k-points) to 24 s (bands at 320 k-points) on 16 vCPUs, summing to 77 s.", "BoltzTraP2, band interpolation and Boltzmann transport, 3 runs (8 atoms, 4 bands): from 4 s (138 irreducible k-points) to 7 s (1,112 irreducible k-points) on 4 vCPUs (AMD EPYC), summing to 15 s.", "Together these used 25 vCPU-minutes."]}}